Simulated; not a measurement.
{"material": "amorphous Ta₀.₆Ca₀.₄O₁.₉ on GaN", "family": "amorphous insulators on GaN and silicon carbide", "design": {"channel": "GaN", "host": "Ta", "guest": "Ca", "share": 0.4, "nitrogen": 0}, "what": "one cell of amorphous Ta₀.₆Ca₀.₄O₁.₉", "formula": "Ca15Ta22O70", "method": "Quenched from the melt with the learned potential PET-MAD, which also gave the vibrations, and relaxed with its cell in r²SCAN (our DFT code). The gap with vibrations is from one snapshot, so its difference from the gap at rest is noisy. A gap is at Γ. It passes over one filled level for every 20 anions, and up to as many empty ones that are spread over fewer than ten atoms. The optical permittivity is from r²SCAN in VASP.", "check_against_measurements": {"summary": "Barriers for holes were compared with 18 photoemission values from three groups, mostly of simple oxides on GaN. A change of insulator within one group's values was 0.63 eV off, against 1.03 eV for predicting no change, but among the metal oxides alone it was hardly better than predicting no change. Barriers for electrons failed the same check (1.6 eV off, no better than no change), and oxynitrides, the interface's own dipole and the other properties are unchecked.", "properties": {"barrier for holes": {"bar": "missed, with an error in a change of 0.63 eV, where 0.5 was allowed and predicting no change gives 1.03", "least_change_taken_as_resolved": "0.65 eV"}}, "failed": {"barrier for electrons": "an error in a change of 1.63 eV, against a bar of 0.50 and 1.60 for predicting no change"}}, "known_limit": "Against 12 measured cases on GaN and SiC, ten of this method's conduction edges were within about 0.8 eV, as often high as low. MgO's was about 3 eV too low, and that of an oxide of Al and Ti 1.5 eV too high. So a change in the barrier for electrons between insulators was no better than predicting none.", "caveats": ["By our own rule, a cell is partly crystallised if its cations' strongest Bragg peak is over half a perfect crystal's. Glassy ones have 0.15 to 0.4 of it, and some lie between.", "The hybrid's gaps of these glasses can miss those of real films by about 2 eV either way. Silica's is 9.9 eV against a measured 8.9 (Afanas'ev and Stesmans, 2000), and MgO's barriers on GaN are 2.3 eV for holes and 0.1 for electrons, against a measured 1.2 and 2.8 (Supardan and colleagues, 2019)."], "quench_ps": 13.8, "partly_crystallised": false, "density_g_cm3": 6.366, "optical_permittivity_zz": 3.816, "gap_ev": {"r2scan": 3.897, "hse06": 4.96, "dielectric_dependent_pbe0": 5.839, "dielectric_dependent_pbe0_with_vibrations": 5.623}, "cations": {"Ca": {"anions_around": 6.533, "median_bond_angstrom": 2.401}, "Ta": {"anions_around": 5.909, "median_bond_angstrom": 1.995}}, "largest_force_left_ev_angstrom": 0.173, "structure_from_learned_potential": {"lattice_angstrom": [[11.738, 0.0, 0.0], [0.0, 11.738, 0.0], [0.0, 0.0, 11.738]], "sites_fractional": [["O", 0.9349, 0.6408, 0.8182], ["O", 0.4928, 0.5413, 0.8531], ["O", 0.703, 0.5347, 0.2291], ["O", 0.1254, 0.3617, 0.5193], ["O", 0.7562, 0.5881, 0.4534], ["O", 0.9826, 0.9437, 0.1473], ["Ta", 0.43, 0.7578, 0.3713], ["Ta", 0.9119, 0.7937, 0.8848], ["Ta", 0.2315, 0.7568, 0.6156], ["O", 0.6703, 0.6052, 0.692], ["Ta", 0.3576, 0.7498, 0.1064], ["O", 0.8611, 0.8289, 0.5417], ["O", 0.1497, 0.5262, 0.2047], ["Ta", 0.6183, 0.6363, 0.8357], ["Ta", 0.6966, 0.9297, 0.7955], ["O", 0.1818, 0.748, 0.1439], ["Ca", 0.2481, 0.2963, 0.7089], ["O", 0.7874, 0.791, 0.7669], ["O", 0.5588, 0.4336, 0.3546], ["O", 0.9445, 0.1973, 0.1902], ["Ca", 0.3441, 0.4483, 0.1802], ["Ca", 0.5365, 0.7638, 0.6221], ["Ta", 0.6197, 0.5775, 0.3768], ["O", 0.6608, 0.1178, 0.767], ["O", 0.3009, 0.8098, 0.9743], ["O", 0.7613, 0.3392, 0.103], ["Ta", 0.0028, 0.2296, 0.3312], ["O", 0.9744, 0.4788, 0.656], ["O", 0.9276, 0.222, 0.482], ["O", 0.8839, 0.9861, 0.3723], ["Ca", 0.4617, 0.2816, 0.4271], ["O", 0.0087, 0.697, 0.2478], ["O", 0.1379, 0.3017, 0.2712], ["O", 0.4463, 0.1109, 0.0279], ["Ta", 0.7661, 0.2315, 0.7997], ["O", 0.3564, 0.8509, 0.252], ["Ca", 0.6848, 0.7209, 0.1308], ["O", 0.877, 0.1707, 0.8935], ["O", 0.6921, 0.3502, 0.8701], ["Ca", 0.8561, 0.0737, 0.0641], ["O", 0.4976, 0.0133, 0.23], ["O", 0.8323, 0.0005, 0.7074], ["O", 0.5768, 0.7881, 0.8178], ["Ta", 0.06, 0.6242, 0.0926], ["Ta", 0.5475, 0.989, 0.068], ["Ca", 0.8214, 0.4637, 0.9709], ["Ca", 0.0571, 0.3408, 0.0884], ["O", 0.952, 0.7366, 0.0311], ["O", 0.2088, 0.9128, 0.6204], ["O", 0.5966, 0.9453, 0.6636], ["Ta", 0.9469, 0.8666, 0.2779], ["O", 0.542, 0.2466, 0.6133], ["Ta", 0.1703, 0.7038, 0.3145], ["Ta", 0.5906, 0.1002, 0.5888], ["O", 0.6018, 0.9775, 0.9176], ["O", 0.257, 0.0471, 0.1308], ["O", 0.2752, 0.7343, 0.4581], ["O", 0.2078, 0.4751, 0.7727], ["O", 0.6894, 0.0169, 0.1303], ["O", 0.3524, 0.244, 0.862], ["O", 0.9485, 0.5122, 0.1081], ["O", 0.5158, 0.3792, 0.1069], ["Ta", 0.9804, 0.3217, 0.6002], ["Ca", 0.314, 0.6252, 0.8664], ["O", 0.6383, 0.2384, 0.2866], ["O", 0.3583, 0.7252, 0.6978], ["O", 0.3057, 0.4247, 0.3763], ["O", 0.128, 0.5995, 0.9483], ["Ta", 0.1511, 0.434, 0.3748], ["O", 0.0372, 0.8803, 0.8545], ["Ca", 0.8858, 0.5562, 0.3033], ["Ta", 0.8717, 0.9817, 0.5455], ["O", 0.0579, 0.2416, 0.7064], ["O", 0.2516, 0.154, 0.5805], ["O", 0.2902, 0.9927, 0.4059], ["O", 0.0989, 0.1091, 0.3839], ["O", 0.2453, 0.3023, 0.0619], ["O", 0.3617, 0.2019, 0.2868], ["O", 0.3797, 0.6037, 0.0548], ["Ta", 0.1788, 0.0406, 0.5101], ["O", 0.0984, 0.8446, 0.3627], ["O", 0.1651, 0.0968, 0.926], ["Ca", 0.1439, 0.9203, 0.0262], ["O", 0.9969, 0.4141, 0.8924], ["Ta", 0.2916, 0.1702, 0.991], ["O", 0.7161, 0.6244, 0.9619], ["O", 0.9711, 0.3953, 0.3541], ["O", 0.326, 0.6469, 0.27], ["O", 0.4869, 0.8616, 0.4664], ["O", 0.8125, 0.7891, 0.2527], ["Ta", 0.6438, 0.3688, 0.1997], ["Ca", 0.8475, 0.6503, 0.6289], ["Ta", 0.3458, 0.0517, 0.2654], ["Ca", 0.5048, 0.3566, 0.9147], ["O", 0.1195, 0.6747, 0.6851], ["Ca", 0.0189, 0.0644, 0.7854], ["O", 0.8139, 0.9195, 0.9318], ["O", 0.1091, 0.5905, 0.4151], ["O", 0.0233, 0.0219, 0.5834], ["O", 0.5618, 0.7062, 0.2816], ["O", 0.8294, 0.2951, 0.6702], ["O", 0.5114, 0.8274, 0.0819], ["Ca", 0.6628, 0.0569, 0.3256], ["O", 0.4993, 0.6343, 0.474], ["Ta", 0.0579, 0.5239, 0.7981], ["O", 0.7335, 0.0802, 0.515], ["O", 0.5123, 0.0894, 0.456]]}, "structure_after_r2scan": {"lattice_angstrom": [[12.057, -0.554, -0.568], [-0.554, 10.906, 0.009], [-0.568, 0.009, 11.364]], "sites_fractional": [["O", 0.913, 0.6309, 0.8153], ["O", 0.5174, 0.4323, 0.8119], ["O", 0.6608, 0.5378, 0.1947], ["O", 0.1193, 0.3535, 0.5547], ["O", 0.7488, 0.5754, 0.4379], ["O", 0.9883, 0.9224, 0.1689], ["Ta", 0.4536, 0.7907, 0.3754], ["Ta", 0.8752, 0.763, 0.9085], ["Ta", 0.2181, 0.7271, 0.6169], ["O", 0.6589, 0.6029, 0.6674], ["Ta", 0.3549, 0.7726, 0.0994], ["O", 0.8967, 0.8349, 0.4845], ["O", 0.1617, 0.5472, 0.2654], ["Ta", 0.6296, 0.5597, 0.818], ["Ta", 0.7423, 0.976, 0.8058], ["O", 0.178, 0.7623, 0.1641], ["Ca", 0.1944, 0.2679, 0.7248], ["O", 0.7839, 0.8071, 0.7644], ["O", 0.5246, 0.4355, 0.3329], ["O", 0.9497, 0.1966, 0.1675], ["Ca", 0.3398, 0.444, 0.2178], ["Ca", 0.5181, 0.7445, 0.6549], ["Ta", 0.6102, 0.5854, 0.3585], ["O", 0.7086, 0.1378, 0.7165], ["O", 0.2715, 0.8429, 0.9847], ["O", 0.6664, 0.3372, 0.0361], ["Ta", 0.0026, 0.2089, 0.3245], ["O", 0.9692, 0.5017, 0.6403], ["O", 0.9197, 0.1837, 0.4684], ["O", 0.882, 0.0099, 0.3373], ["Ca", 0.4286, 0.2895, 0.4988], ["O", 0.0133, 0.6804, 0.284], ["O", 0.1314, 0.3175, 0.2992], ["O", 0.4411, 0.1158, 0.9716], ["Ta", 0.8299, 0.2654, 0.7691], ["O", 0.4189, 0.9025, 0.2448], ["Ca", 0.6677, 0.7513, 0.1033], ["O", 0.8621, 0.123, 0.8813], ["O", 0.7357, 0.3741, 0.8211], ["Ca", 0.8494, 0.0342, 0.083], ["O", 0.5307, 0.1276, 0.1881], ["O", 0.8593, 0.9963, 0.6852], ["O", 0.5326, 0.6733, 0.8424], ["Ta", 0.0552, 0.6088, 0.1222], ["Ta", 0.5538, 0.0196, 0.0501], ["Ca", 0.8232, 0.4555, 0.9917], ["Ca", 0.0579, 0.301, 0.0333], ["O", 0.9319, 0.6865, 0.0575], ["O", 0.2321, 0.9004, 0.6211], ["O", 0.6072, 0.9326, 0.7067], ["Ta", 0.9425, 0.8467, 0.304], ["O", 0.506, 0.1691, 0.6449], ["Ta", 0.189, 0.7218, 0.3356], ["Ta", 0.5878, 0.0594, 0.5745], ["O", 0.6406, 0.0528, 0.9208], ["O", 0.2938, 0.0868, 0.1366], ["O", 0.3116, 0.7643, 0.4616], ["O", 0.1772, 0.4596, 0.789], ["O", 0.6841, 0.9863, 0.1507], ["O", 0.3411, 0.2949, 0.8579], ["O", 0.968, 0.4596, 0.1356], ["O", 0.448, 0.3333, 0.1016], ["Ta", 0.9501, 0.3458, 0.5604], ["Ca", 0.3658, 0.5265, 0.8658], ["O", 0.7126, 0.3039, 0.2773], ["O", 0.3379, 0.6667, 0.6925], ["O", 0.3107, 0.4438, 0.4447], ["O", 0.1012, 0.5785, 0.9716], ["Ta", 0.1624, 0.4429, 0.4196], ["O", 0.9952, 0.8834, 0.9084], ["Ca", 0.8542, 0.5274, 0.2913], ["Ta", 0.8893, 0.0031, 0.5226], ["O", 0.983, 0.2434, 0.7005], ["O", 0.2633, 0.1657, 0.5746], ["O", 0.3083, 0.014, 0.3966], ["O", 0.1015, 0.0952, 0.3693], ["O", 0.2363, 0.3438, 0.0672], ["O", 0.3606, 0.2495, 0.3134], ["O", 0.3702, 0.6165, 0.0506], ["Ta", 0.1949, 0.0267, 0.5016], ["O", 0.1142, 0.856, 0.3928], ["O", 0.164, 0.143, 0.9287], ["Ca", 0.1419, 0.949, 0.0567], ["O", 0.9549, 0.3873, 0.8701], ["Ta", 0.3132, 0.2223, 0.0012], ["O", 0.7353, 0.623, 0.9504], ["O", 0.9653, 0.3923, 0.3933], ["O", 0.3408, 0.6843, 0.2714], ["O", 0.5095, 0.901, 0.5016], ["O", 0.8145, 0.7537, 0.2487], ["Ta", 0.6022, 0.3618, 0.1715], ["Ca", 0.834, 0.6644, 0.6172], ["Ta", 0.3934, 0.0978, 0.2779], ["Ca", 0.5468, 0.2359, 0.8406], ["O", 0.1115, 0.6867, 0.7229], ["Ca", 0.0257, 0.0436, 0.7883], ["O", 0.7733, 0.8819, 0.961], ["O", 0.1462, 0.6149, 0.4823], ["O", 0.0484, 0.0266, 0.5828], ["O", 0.5697, 0.7377, 0.2768], ["O", 0.8032, 0.3232, 0.6075], ["O", 0.498, 0.8517, 0.0441], ["Ca", 0.6909, 0.1045, 0.3161], ["O", 0.5159, 0.6523, 0.4668], ["Ta", 0.0493, 0.5339, 0.8038], ["O", 0.7283, 0.0388, 0.5036], ["O", 0.5306, 0.1235, 0.4221]]}, "run_times": ["r²SCAN and HSE06 on the channel's crystal in our DFT code (4 atoms): 11 s on 16 vCPUs (Intel Xeon).", "melt, quench and vibrations of the glass with PET-MAD, 6 runs (107 atoms): 1,321 to 2,047 s each on 4 vCPUs (AMD EPYC).", "r²SCAN relaxation of the glass in our DFT code, 6 runs (107 atoms): 217 to 996 s each on 16 vCPUs (AMD EPYC, Intel Xeon).", "levels of the glass in our DFT code, once with HSE06 and twice with dielectric-dependent PBE0, 6 runs (107 atoms): 280 to 1,540 s each on 16 vCPUs (AMD EPYC, Intel Xeon).", "melt and quench of the insulator on the channel with PET-MAD, 10 runs (284 atoms): 825 to 2,512 s each on 16 vCPUs (AMD EPYC, Intel Xeon).", "r²SCAN relaxation of the stack in our DFT code, 10 runs (374 atoms): 382 to 1,075 s each on 16 vCPUs (AMD EPYC, Intel Xeon)."]}